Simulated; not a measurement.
{"step": "ring-C6* → chain-C6*", "abbreviations": {"ring-C6": "a ring of bare carbon atoms, C6", "chain-C6": "a chain of bare carbon atoms, C6"}, "face": "CoSi₂(111)", "about": "Part of a survey of atoms and small clusters of C, B, Si and P, some with N or O, which a precursor or co-reactant might leave in the thermal atomic layer deposition of CoSi2 on itself. The slab was cut from the crystal at rev-vdW-DF2's lattice (a = 5.349 Å), and is 10.7 Å thick, with its lowest 50% of atoms held and Si outermost. In rev-vdW-DF2 it had the lowest surface energy of 18 endings of 9 low-index faces that aren't polar, each in its smallest cell, at chemical potentials midway between those of the film's equilibria with its two neighbouring solids. In rev-vdW-DF2's tests of this slab with Cl, CO and an adatom, a finer k-mesh than the energies' moved an energy of adsorption by up to 0.02 eV (1.6%), a wider cell (where the site was the same) by 0.01 eV (1.2%), and more held layers by 0.09 eV (7.5%), where the percentages are of those energies' mean size.", "method": "Plane-wave PAW DFT in our DFT code. rev-vdW-DF2 made the structures and vibrations, from starts that learned potentials proposed, and r²SCAN+rVV10, optB88-vdW and RPBE are single points on those structures. optB88-vdW is close kin to rev-vdW-DF2, so their agreement shows little, and RPBE has no dispersion, so it binds large fragments too weakly. A star marks what is adsorbed. Each fragment is alone in its cell on a clean face, where a film that grows is crowded and rough. Energies are electronic, with no zero-point energy unless they say so. The slab is Co36Si72, with its lowest 54 atoms held, in a cell of 1.12 nm² by 25 Å, with a dipole correction. Its k-mesh is 2×2 shifted for structures and 3×3 shifted for energies, which are extrapolated from a Gaussian smearing of 0.2 eV. Each energy had a search for lower electronic states. rev-vdW-DF2's also tested for a magnet, and the other methods have spin only where it found one. Wavenumbers are with the slab held still, so by the reduced mass the stretch of a bond to one of its atoms is too low, by up to about half where that atom is much the lighter. Reactants and products are each at their lowest found, and apart, from runs that aren't among those timed here. Atoms count as bonded within 1.22 times the sum of their covalent radii plus 0.1 Å, and hollows of different stacking aren't told apart.", "search": "The learned potential PET-MAD began 18 scans and 40 guesses with the bonds half made, and refined the lowest, which it also tried at 24 other places. Another learned potential climbed from 32 copies of the lowest tops. DFT tried 1 of the lowest paths, and a lower one may exist. Moves between sites and conformers are taken to be faster than the step. One calculator jumped between all these structures, which is the likely cause of any warning on its trajectory's energy.", "known_errors": ["Against 15 barriers of small molecules on Ru, Rh, Ir and NiAl, derived from measurements (three are those of functionals that match molecular beams, one of them RPBE), the mean absolute error was 0.41 eV (46% of the mean size) in rev-vdW-DF2, 0.50 (55%) in r²SCAN+rVV10, 0.35 (39%) in optB88-vdW and 0.16 (18%) in RPBE. On average rev-vdW-DF2 put the 7 from the gas 0.56 eV (77%) too low, the 5 splittings on the surface 0.29 eV (31%) too low and the 3 recombinations 0.28 eV (22%) too high. In rev-vdW-DF2, 29 differences between them of over 0.2 eV (0.87 on average) were 58% off, and 86% had the right sign. So rev-vdW-DF2 missed our pass mark (0.2 eV and 25%, with differences under 50% off and 85% right in sign). RPBE met it. Trends between faces are barely tested. No measured case had a halogen, a precursor or a large ligand, or was on Mo or a silicide.", "No measured case had B, Si, P, a bare cluster or a C–C scission, and the error in an energy of formation grows with each atom.", "A random 162 steps were searched again on PET-MAD alone, about three times as hard and from another seed. In rev-vdW-DF2 its top was over 0.1 eV lower (about 14% of a typical barrier) in 24, and that much higher in 11. Only 10 of the lower ones were converged saddles that lead to the products, and those were at most 0.5 eV lower.", "As a test of the program alone, VASP made r²SCAN+rVV10 single points on the same structures for 1099 steps of smaller fragments without spin. Its barriers differed from our DFT code's by a mean 0.004 eV (0.6% of their mean size), and by at most 0.03."], "outcome": "The top is a saddle that was converged on DFT's forces, with a negative curvature along its mode. DFT relaxations from its two sides gave the structures before and after it. Those could stop at 0.05 eV/Å, so either may be a shelf and no true minimum.", "top_above_the_reactants_eV": {"rev-vdW-DF2": 0.57, "r²SCAN+rVV10": 0.51, "optB88-vdW": 0.55, "RPBE": 0.55, "range": "0.06 eV, 11% of their mean size (0.06 eV without RPBE)"}, "reaction_energy_eV": {"rev-vdW-DF2": -1.66, "r²SCAN+rVV10": -1.57, "optB88-vdW": -1.71, "RPBE": -1.55, "range": "0.16 eV, 10% of their mean size (0.14 eV without RPBE)", "signs": "agree"}, "rates": {"about": "By transition-state theory, at kT/h over the highest in free energy of the top and the two sides, with no tunnelling, diffusion or count of equivalent paths. Where two fragments meet, a constant is per site, and is to be multiplied by both coverages. The adsorbate's atoms vibrate harmonically on a rigid slab, with imaginary modes and those under 50 cm⁻¹ raised to that, which understates the entropy of what is loosely bound.", "°C": [200, 300, 400], "forward": {"rev-vdW-DF2_zero_point_change_to_the_top_eV": -0.04, "rev-vdW-DF2_prefactor_over_the_top_at_300_°C_per_s": "1.1e+13", "log10_rate_constant_per_s": {"rev-vdW-DF2": [7.3, 8.3, 9.1], "r²SCAN+rVV10": [8.0, 8.9, 9.6], "optB88-vdW": [7.5, 8.5, 9.3], "RPBE": [7.5, 8.6, 9.3], "range": [0.7, 0.6, 0.5], "range_without_RPBE": [0.7, 0.6, 0.5]}}, "backward": {"rev-vdW-DF2_zero_point_change_to_the_top_eV": -0.07, "rev-vdW-DF2_prefactor_over_the_top_at_300_°C_per_s": "5.3e+13", "log10_rate_constant_per_s": {"rev-vdW-DF2": [-9.4, -5.3, -2.4], "r²SCAN+rVV10": [-7.8, -4.0, -1.2], "optB88-vdW": [-9.8, -5.6, -2.6], "RPBE": [-8.0, -4.1, -1.4], "range": [2.0, 1.6, 1.4], "range_without_RPBE": [2.0, 1.6, 1.4]}}}, "in_rev-vdW-DF2": {"apart": {"ring-C6*": "C to 1 Co and 1 Si (×2); C to 1 Si (×3); C to 1 Co and 2 Si", "chain-C6*": "C to 2 Co and 2 Si; C to 1 Co and 1 Si (×4); C to 1 Si"}, "along_the_path": {"before": {"eV_against_the_top_on_the_structures_mesh": -0.57, "parting_C5–C6_Å": 1.44, "bonded": "C to 1 Si (×3); C to 1 Co and 1 Si (×2); C to 1 Co and 2 Si"}, "top": {"eV_against_the_top_on_the_structures_mesh": 0.0, "parting_C5–C6_Å": 2.01, "bonded": "C to 1 Si (×2); C to 1 Co and 1 Si (×3); C to 1 Co and 2 Si"}, "after": {"eV_against_the_top_on_the_structures_mesh": -0.49, "parting_C5–C6_Å": 3.01, "bonded": "C to 1 Si (×2); C to 1 Co; C to 1 Co and 1 Si (×2)"}}, "at_the_top": {"bonds_to_the_slab_Å": {"C1–Si(s)": [1.92], "C2–Co(s)": [2.04], "C2–Si(s)": [2.4], "C3–Si(s)": [1.84], "C4–Co(s)": [2.2], "C4–Si(s)": [2.41], "C5–Si(s)": [1.81], "C5–Co(s)": [2.23], "C6–Co(s)": [1.9], "C6–Si(s)": [2.22, 2.43]}, "own_bonds_Å": {"C1–C2": 1.41, "C2–C3": 1.43, "C3–C4": 1.4, "C4–C5": 1.3, "C1–C6": 1.35}, "bader_charge_e": -2.68, "bader_charges_e": {"C1": -0.58, "C2": -0.16, "C3": -0.61, "C4": -0.22, "C5": -0.78, "C6": -0.33}, "work_function_eV": {"clean": 5.15, "with_it": 5.26}, "d_band_centre_of_the_bonded_atoms_when_clean_eV": -1.26, "largest_move_of_a_slab_atom_Å": 0.24, "wavenumbers_cm-1": "426i 163 208 249 318 375 420 430 490 520 564 627 737 947 1063 1150 1379 1638", "structure_Å": "C1 0.00 0.00 1.53; C2 -0.09 -1.40 1.40; C3 1.01 -2.26 1.70; C4 2.22 -1.55 1.62; C5 2.67 -0.35 1.39; C6 1.03 0.78 1.12; Si(s) -0.85 0.66 -0.07; Co(s) -0.78 -1.64 -0.50; Si(s) 1.10 -2.94 -0.01; Co(s) 2.98 -1.58 -0.45; Si(s) 3.19 0.73 0.03; Co(s) 1.20 1.68 -0.54"}}, "doubts": ["Some of these results are doubtful; see the notes after them."], "notes_on_the_results": {"doubts": ["chain-C6* moves an atom of the slab by 0.99 Å, so it doesn't simply lie on the face as that was cut."]}, "run_times": ["a search for a fragment's poses with the learned potential PET-MAD (114 atoms): 839 s on 16 vCPUs (AMD EPYC).", "a search for a step's saddles with the learned potential PET-MAD (114 atoms): 501 s on 16 vCPUs (AMD EPYC).", "rev-vdW-DF2 search for a saddle and its ends in our DFT code, with the learned potential PET-MAD choosing the steps (114 atoms): 455 s on 16 vCPUs (AMD EPYC).", "rev-vdW-DF2 relaxation of a slab in our DFT code (108 atoms): 32 s on 16 vCPUs (AMD EPYC).", "rev-vdW-DF2 single point on a slab in our DFT code, with a search for lower electronic states, 3 runs (108 to 114 atoms): 21 to 331 s each on 16 vCPUs (AMD EPYC).", "r²SCAN+rVV10 single point on a slab in our DFT code, with a search for lower electronic states, 2 runs (108 to 114 atoms): 135 to 257 s each on 16 vCPUs (AMD EPYC).", "optB88-vdW single point on a slab in our DFT code, with a search for lower electronic states, 2 runs (108 to 114 atoms): 38 to 76 s each on 16 vCPUs (AMD EPYC, Intel Xeon).", "RPBE single point on a slab in our DFT code, with a search for lower electronic states, 2 runs (108 to 114 atoms): 31 to 42 s each on 16 vCPUs (AMD EPYC).", "searches for saddles and their ends with a learned potential, and not DFT (114 atoms): 15 s on one shared H100.", "rev-vdW-DF2 force constants of an adsorbate by finite differences in our DFT code (114 atoms): 521 s on 16 vCPUs (AMD EPYC)."]}